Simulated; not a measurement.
{"formula": "Ni3Ti3Te2O16", "space_group": "Cm", "property": "band gap and magnetic moments under pressure", "method": {"name": "r²SCAN+U (U = 2.4 eV on Ni and 1.4 eV on Ti), from cells of slightly less and more volume with the shape and atoms relaxed, at 0 K", "program": "dft", "known_error": "In our tests of r²SCAN on nine mostly stiff crystals without moments, the gap's dE/d ln V was on average 1.0 eV from the measured one and its dE/dP 7 meV per GPa, though a soft crystal's error per GPa can be many times that, and those tests say nothing of a magnet's slopes."}, "notes": ["The slopes leave out spin–orbit coupling, which can change them.", "The remaining notes are on the crystal's structure and ground state.", "In our tests on oxides of divalent Mn or Ni, the gap in r²SCAN with a U was mostly too narrow, by up to 1.8 eV.", "r²SCAN+U can choose the wrong magnetic order, or give one to a crystal that really has none."], "caution": "Some of these results are doubtful; see the notes after them.", "values": {"gap_slope_with_pressure_meV_per_GPa": 0.5, "gap_slope_with_log_volume_eV": -0.05, "least_direct_gap_slope_with_log_volume_eV": -0.01, "log_moment_slope_with_log_volume": 0.79, "hydrostatic_bulk_modulus_GPa": 119}, "structure": {"cell": {"a": 10.315, "b": 5.848, "c": 9.12, "beta": 90.9}, "sites": [["Ni", "2a", 0, 0, 0], ["Ni", "4b", 0.0824, 0.2536, 0.5023], ["Ti", "2a", 0.3303, 0, 0.5121], ["Ti", "4b", 0.2579, 0.2512, 0.0043], ["Te", "2a", 0.5099, 0, 0.7782], ["Te", "2a", 0.8461, 0, 0.2832], ["O", "2a", 0.0089, 0, 0.3867], ["O", "2a", 0.1632, 0, 0.5951], ["O", "2a", 0.1769, 0, 0.093], ["O", "2a", 0.3546, 0, 0.9005], ["O", "2a", 0.5058, 0, 0.4069], ["O", "2a", 0.6468, 0, 0.6306], ["O", "2a", 0.6979, 0, 0.1421], ["O", "2a", 0.8231, 0, 0.895], ["O", "4b", 0.0891, 0.2639, 0.8904], ["O", "4b", 0.2687, 0.2619, 0.397], ["O", "4b", 0.4066, 0.2767, 0.1432], ["O", "4b", 0.4249, 0.2145, 0.6444]], "relaxed_in": "r²SCAN+U (U = 2.4 eV on Ni and 1.4 eV on Ti)", "starting_structure": "a calculated one from the Alexandria database"}, "ground_state": {"method": "r²SCAN+U", "program": "dft", "energy_above_hull_meV_per_atom": 123, "band_gap_eV": 0.43, "band_gap_with_spin_orbit_eV": 0.43, "magnetic_order": "ferromagnetic", "kind_of_order_is_decided_in_this_method": false}, "notes_on_the_results": {"notes": ["With 2% less and more volume (steps of 0.02 in ln V), and the shape and atoms relaxed, in the same magnetic order, the pressure changes by +2.49 and −2.25 GPa, which is a bulk modulus of 119 GPa. Each 1% of volume changes a by 0.43%, b by 0.27% and c by 0.30%, and the angles too.", "The r²SCAN+U gap changes by +2 meV when squeezed and by 0 meV when stretched, so dE/d ln V is −0.05 eV and dE/dP is 0.5 meV per GPa. The two sides differ, so that slope is rough.", "The least direct gap changes by +1 meV when squeezed and by 0 meV when stretched, so its dE/d ln V is −0.01 eV and its dE/dP is 0.1 meV per GPa.", "The integral of the spin density's size, which is 0.21 μB per atom, changes by −1.43% when squeezed and by +1.74% when stretched, so d ln m/d ln V is 0.79. The net moment doesn't change.", "A slope of under 1 eV in the volume is within the method's error, so even its sign is unsure.", "The remaining notes are on the crystal's structure and ground state.", "The magnetic order is undecided, since the lowest states are too close to rank with confidence."]}, "run_times": {"this_property": ["r²SCAN+U relaxation in a fixed cell, 7 runs (24 atoms, 160 k-points, spin-polarised): from 48 s (2 steps) to 3.0 min (5 steps) on 16 vCPUs, summing to 13 min.", "r²SCAN+U single point with band energies, 3 runs (24 atoms, 160 k-points, spin-polarised): from 34 s (bands at 41 k-points) to 45 s (bands at 61 k-points) on 16 vCPUs (AMD EPYC), summing to 1.9 min.", "Together these used 4.0 vCPU-hours."]}}